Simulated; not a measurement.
{"series": "Core levels of the products of the adsorption of the compounds MH3 on bare W(110)", "what_changes": "the central atom M", "about": "These values are gathered from the members' own records, and the series may have further members that aren't given here. A pair of members is compared in the methods that have both. The methods disagree on it if two put it in opposite orders, each by more than any stated margin, and it's otherwise too close to tell if one is within that margin. Signs are counted likewise. A percentage is null where the mean size is within the margin. Agreement between methods doesn't show that they're right.", "quantities": [{"quantity": "shift of the named atom's line from the free molecule's, in eV", "methods_and_checks": ["Plane-wave PAW DFT in VASP 6.6.1, as the difference of total energies with and without a core hole, corrected on a surface for the hole's periodic images. Each functional takes the same structure, which r²SCAN+rVV10 in our DFT code relaxed, mostly from a learned potential's proposal. Each element's binding energies are tied to one measured line, so the functionals' agreement on their size shows little, and it's their changes between members that test them. The runs have a frozen core, and on our test molecules r²SCAN's 2p shifts of Al, Si, P and S were on average 6 to 7% larger than all-electron PySCF's, by up to 0.6 eV, and some metals' were off by as large a share or more. A small shift whose initial- and final-state parts nearly cancel can be off by a larger one. A member with unlike atoms of an element gives the sort that its note names. Unless the quantity names an element, that atom can be of another element from one member to the next, as the one that binds comes first. Outside metals each face has its own zero, its vacuum level, so a change of binding energy between faces includes that of their potentials, and spectra wouldn't show it as it stands. Members can differ in their site and coverage, and their own records have the known errors."], "members": [{"member": "PH3", "note": "2p3/2 of P in HP, bonded to H, and to 4 W of the surface; counted from free PH3's P bonded to 3 H; its sort is unchecked against measurements", "r²SCAN": -2.92, "RPBE": -3.09, "PBEsol": -2.78}, {"member": "AsH3", "note": "3d5/2 of As, bonded to 4 W of the surface; counted from free AsH3's As bonded to 3 H; its sort is unchecked against measurements", "r²SCAN": -3.84, "RPBE": -3.89, "PBEsol": -3.59}], "agreement": {"margin": 0.1, "all methods": {"on_each_member's_sign": {"agree": 2, "disagree": 0}, "on_each_pair's_order": {"agree": 1, "disagree": 0}}, "RPBE against r²SCAN": {"on_each_member's_sign": {"agree": 2, "disagree": 0}, "on_each_pair's_order": {"agree": 1, "disagree": 0}, "mean_difference": -0.11, "mean_absolute_difference_as_percent_of_the_mean_size": 3.3, "mean_absolute_difference_in_changes_between_members_as_percent_of_their_mean_size": 13.0}, "PBEsol against r²SCAN": {"on_each_member's_sign": {"agree": 2, "disagree": 0}, "on_each_pair's_order": {"agree": 1, "disagree": 0}, "mean_difference": 0.195, "mean_absolute_difference_as_percent_of_the_mean_size": 5.8, "mean_absolute_difference_in_changes_between_members_as_percent_of_their_mean_size": 12.0}}}, {"quantity": "shift from the substrate's own line, of a surface atom that the species has changed, in eV", "methods_and_checks": ["Plane-wave PAW DFT in VASP 6.6.1, as the difference of total energies with and without a core hole, corrected on a surface for the hole's periodic images. Each functional takes the same structure, which r²SCAN+rVV10 in our DFT code relaxed, mostly from a learned potential's proposal. Each element's binding energies are tied to one measured line, so the functionals' agreement on their size shows little, and it's their changes between members that test them. The runs have a frozen core, and on our test molecules r²SCAN's 2p shifts of Al, Si, P and S were on average 6 to 7% larger than all-electron PySCF's, by up to 0.6 eV, and some metals' were off by as large a share or more. A small shift whose initial- and final-state parts nearly cancel can be off by a larger one. A member with unlike atoms of an element gives the sort that its note names. Unless the quantity names an element, that atom can be of another element from one member to the next, as the one that binds comes first. Outside metals each face has its own zero, its vacuum level, so a change of binding energy between faces includes that of their potentials, and spectra wouldn't show it as it stands. Members can differ in their site and coverage, and their own records have the known errors."], "members": [{"member": "PH3", "note": "4f7/2 of surface W bonded to 10 W, and to P of the species; its sort is unchecked against measurements", "r²SCAN": -0.25, "RPBE": -0.25, "PBEsol": -0.24}, {"member": "AsH3", "note": "4f7/2 of surface W bonded to H and 10 W, and to As of the species; its sort is unchecked against measurements", "r²SCAN": -0.08, "RPBE": -0.1, "PBEsol": -0.11}], "agreement": {"margin": 0.1, "all methods": {"on_each_member's_sign": {"agree": 1, "disagree": 0, "too_close_to_tell": 1}, "on_each_pair's_order": {"agree": 1, "disagree": 0}}, "RPBE against r²SCAN": {"on_each_member's_sign": {"agree": 1, "disagree": 0, "too_close_to_tell": 1}, "on_each_pair's_order": {"agree": 1, "disagree": 0}, "mean_difference": -0.01, "mean_absolute_difference_as_percent_of_the_mean_size": 6.1, "mean_absolute_difference_in_changes_between_members_as_percent_of_their_mean_size": 11.8}, "PBEsol against r²SCAN": {"on_each_member's_sign": {"agree": 1, "disagree": 0, "too_close_to_tell": 1}, "on_each_pair's_order": {"agree": 1, "disagree": 0}, "mean_difference": -0.01, "mean_absolute_difference_as_percent_of_the_mean_size": 12.1, "mean_absolute_difference_in_changes_between_members_as_percent_of_their_mean_size": 23.5}}}]}